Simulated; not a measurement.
{"formula": "NbMnGe", "space_group": "P-62m", "property": "plasma frequency and Fermi velocity", "method": {"name": "r²SCAN", "program": "The DFT code and BoltzTraP2 26.3.1", "known_error": "In our tests on 28 metals, its plasma frequencies missed the measured ones by 13% in the median and were mostly too high, most of all in the magnets Fe and FeSn, at 1.7 and 2.6 times the measured."}, "notes": ["BoltzTraP2 interpolated the bands from 884 irreducible k-points. The sums over the Fermi surface are at 300 K, without spin–orbit coupling, averaged over magnetic domains. The plasma frequency is Drude's, unscreened. All electrons are taken to have one mean free path λ, which isn't calculated. Correlations that make electrons heavier are left out.", "These are the figures of the magnetic order that is given, and can change much with that order.", "The remaining notes are on the crystal's structure and ground state.", "A non-collinear magnetic order, of which none was calculated, may be lower.", "r²SCAN can give a metal moments that are too large, or that the real one lacks, and can choose the wrong order.", "r²SCAN's large moments on Mn made several metals' volumes over 5% too large in our tests."], "caution": "The crystal's structure or ground state is in some doubt; see the notes after the results.", "structure": {"cell": {"a": 6.649, "c": 3.618}, "sites": [["Nb", "3f", 0.4114, 0, 0], ["Mn", "3g", 0.7486, 0, 0.5], ["Ge", "1a", 0, 0, 0], ["Ge", "2d", "1/3", "2/3", 0.5]], "relaxed_in": "r²SCAN", "starting_structure": "a measured one from the Crystallography Open Database"}, "values": {"plasma_frequency_eV": 2.3, "rms_fermi_velocity_1e5_m_per_s": 2.31, "resistivity_times_mean_free_path_1e-16_ohm_m2": 24.1, "lowest_plasma_frequency_eV": 2.16, "highest_plasma_frequency_eV": 2.37, "resistivity_times_mean_free_path_along_best_axis_1e-16_ohm_m2": 23.9, "resistivity_times_mean_free_path_along_worst_axis_1e-16_ohm_m2": 24.4}, "ground_state": {"method": "r²SCAN", "program": "dft", "energy_above_hull_meV_per_atom": 0, "magnetic_order": "antiferromagnetic"}, "notes_on_the_results": {"notes": ["The plasma frequency is 2.37 eV in the ab plane and 2.16 along c, with a root mean square of 2.30.", "The resistivity times λ is 23.9 × 10⁻¹⁶ Ω m² in the ab plane and 24.4 along c, with a harmonic mean of 24.1.", "The remaining notes are on the crystal's structure and ground state.", "In its magnetic order, a distortion shifts atoms by up to 0.02 Å, which is averaged out in the structure that is given."]}, "run_times": {"this_property": ["r²SCAN single point with band energies, 8 runs (18 atoms, 360 k-points, spin-polarised): from 3.0 min (bands at 140 k-points) to 6.8 min (bands at 350 k-points) on 16 vCPUs, summing to 33 min.", "BoltzTraP2, band interpolation and Boltzmann transport, 4 runs (18 atoms): from 4 s (16 bands, 60 irreducible k-points) to 10 s (18 bands, 884 irreducible k-points) on 4 vCPUs (AMD EPYC), summing to 23 s.", "Together these used 8.8 vCPU-hours."]}}